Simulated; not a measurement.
{"formula": "TaCr3Ga2C2", "space_group": "P3m1", "property": "plasma frequency and Fermi velocity", "method": {"name": "r²SCAN", "program": "The DFT code and BoltzTraP2 26.3.1", "known_error": "In our tests on 28 metals, its plasma frequencies missed the measured ones by 13% in the median and were mostly too high, most of all in the magnets Fe and FeSn, at 1.7 and 2.6 times the measured."}, "notes": ["BoltzTraP2 interpolated the bands from 680 irreducible k-points. The sums over the Fermi surface are at 300 K, without spin–orbit coupling. The plasma frequency is Drude's, unscreened. All electrons are taken to have one mean free path λ, which isn't calculated. Correlations that make electrons heavier are left out.", "These are the figures of the magnetic order that is given, and can change much with that order.", "The remaining notes are on the crystal's structure and ground state.", "r²SCAN puts the magnetic metals Cr, Fe and Co too low in energy beside many of their compounds, so one that has been made can seem unstable, most of all where that element is among its competing phases.", "r²SCAN can give a metal moments that are too large, or that the real one lacks, and can choose the wrong order."], "caution": "The crystal's structure or ground state is in some doubt; see the notes after the results.", "values": {"plasma_frequency_eV": 2.63, "rms_fermi_velocity_1e5_m_per_s": 3.75, "resistivity_times_mean_free_path_1e-16_ohm_m2": 29.0, "lowest_plasma_frequency_eV": 1.0, "highest_plasma_frequency_eV": 3.14, "resistivity_times_mean_free_path_along_best_axis_1e-16_ohm_m2": 20.3, "resistivity_times_mean_free_path_along_worst_axis_1e-16_ohm_m2": 199, "spin_polarisation_of_current_percent": -10}, "structure": {"cell": {"a": 3.008, "c": 12.812}, "sites": [["Ta", "1a", 0, 0, 0], ["Cr", "1a", 0, 0, 0.3374], ["Cr", "1b", "1/3", "2/3", 0.4966], ["Cr", "1b", "1/3", "2/3", 0.8205], ["Ga", "1a", 0, 0, 0.6588], ["Ga", "1b", "1/3", "2/3", 0.1735], ["C", "1c", "2/3", "1/3", 0.4169], ["C", "1c", "2/3", "1/3", 0.8955]], "relaxed_in": "r²SCAN", "starting_structure": "a calculated one from the Open Quantum Materials Database"}, "ground_state": {"method": "r²SCAN", "program": "dft", "energy_above_hull_meV_per_atom": 49, "magnetic_order": "ferrimagnetic", "kind_of_order_is_decided_in_this_method": false}, "notes_on_the_results": {"notes": ["The plasma frequency is 3.14 eV in the ab plane and 1.00 along c, with a root mean square of 2.63.", "The resistivity times λ is 20.3 × 10⁻¹⁶ Ω m² in the ab plane and 199 along c, with a harmonic mean of 29.0.", "The mean plasma frequency is 1.76 eV for the majority spin and 1.95 eV for the minority spin, which add in squares. In these sums the two spins have 0.11 and 0.13 states per eV and atom, with root-mean-square velocities of 3.74 and 3.75 × 10⁵ m/s. With one relaxation time, the current's spin polarisation is 10%, in favour of the minority spin.", "The remaining notes are on the crystal's structure and ground state.", "The magnetic order is undecided, since the lowest states are too close to rank with confidence."]}, "run_times": {"this_property": ["r²SCAN single point with band energies, 5 runs (8 atoms, 1,156 k-points, spin-polarised): from 18 s (bands at 100 k-points) to 40 s (bands at 320 k-points) on 16 vCPUs (AMD EPYC), summing to 2.4 min.", "BoltzTraP2, band interpolation and Boltzmann transport, 3 runs (8 atoms, 10 bands): from 7 s (100 irreducible k-points) to 8 s (680 irreducible k-points) on 4 vCPUs (AMD EPYC), summing to 22 s.", "Together these used 40 vCPU-minutes."]}}